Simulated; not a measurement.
{"formula": "LiCu2Si", "space_group": "Fm-3m", "property": "surface energy and work function", "of": {"face": "(1 1 1)", "terminations": ["Li, with Cu at 0.82 Å beneath it as cut", "Cu, with Si at 0.82 Å beneath it as cut"]}, "method": {"name": "r²SCAN on a slab", "program": "dft", "known_error": "In our r²SCAN tests, work functions were 0.2 eV too low on average and up to 0.7 (37 faces of 16 crystals), and five elements' mean surface energies within 21% of measurement; compounds' are untested."}, "notes": ["The surface stress is rough: in our test on one face of a metal, it went from 0.8 to 1.9 N/m with the mesh and the thickness.", "The cut breaks 28.4 Li–Cu (2.47 Å), 21.3 Cu–Cu (2.85 Å), 21.3 Li–Si (2.85 Å) and 14.2 Cu–Si (2.47 Å) bonds per nm², for the two new faces together.", "The slab's two sides differ, so its energy and stress are their means, and any pair of numbers is in the order of the terminations.", "The slab is bare and stoichiometric. A learned potential (PET-OMat) chose its cut and starting positions, from which r²SCAN relaxed it, with its middle held. A reconstruction may have been missed, and no other thickness was tried."], "caution": "The crystal's structure or ground state is in some doubt; see the notes after the results.", "values": {"mean_surface_energy_J_per_m2": 1.07, "work_function_eV": [2.6, 4.38], "mean_tensile_surface_stress_averaged_over_directions_N_per_m": 0.5, "outer_atoms_move_out_from_slab_middle_A": [{"Li": 0.1}, {"Cu": -0.1}]}, "structure": {"cell": {"a": 5.701}, "sites": [["Li", "4a", 0, 0, 0], ["Cu", "8c", 0.25, 0.25, 0.25], ["Si", "4b", 0.5, 0.5, 0.5]], "relaxed_in": "r²SCAN", "starting_structure": "a measured one from the Crystallography Open Database", "slab": {"atoms": 20, "thickness_A": 16.5, "surface_cell": {"a": 4.03, "b": 4.03, "gamma": 120.0}}}, "ground_state": {"method": "r²SCAN", "program": "dft", "energy_above_hull_meV_per_atom": 10, "magnetic_order": "none"}, "notes_on_the_results": {"notes": ["Another cut of this face gives 1.08 J/m².", "The remaining notes are on the crystal's structure and ground state.", "Learned potentials relaxed some other structures of this formula and put them higher, and DFT didn't calculate them, so one may still be lower."]}, "run_times": {"this_property": ["The learned potential PET-OMat, first guess at the structure, which DFT may not use (4 atoms): 11 s on 4 vCPUs (AMD EPYC).", "The learned potential PET-OMat, screening and relaxations of candidate slabs, 3 runs (at most 112 atoms): from 28 s (1 face) to 1.9 min (7 faces) on 16 vCPUs (AMD EPYC), summing to 3.1 min.", "r²SCAN relaxation in a fixed cell, 5 runs (cell with vacuum): from 13 s (20 atoms, 81 k-points, 5 steps) to 1.8 min (40 atoms, 54 k-points, 8 steps) on 16 vCPUs, summing to 3.4 min.", "r²SCAN single point, 6 runs: from 29 s (4 atoms, 3,920 k-points) to 4.2 min (40 atoms, 112 k-points, cell with vacuum) on 4 vCPUs (Intel Xeon), summing to 10 min.", "r²SCAN single point, 4 runs: from 17 s (20 atoms, 196 k-points, cell with vacuum) to 52 s (40 atoms, 98 k-points, cell with vacuum) on 16 vCPUs (Intel Xeon), summing to 2.0 min.", "Together these used 3.0 vCPU-hours.", "These runs were for 5 cuts of its faces together."]}}